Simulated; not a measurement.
{"formula": "Cs2KGaP2", "space_group": "Ibam", "property": "relaxed structure and formation energy", "method": {"name": "r²SCAN+rVV10", "program": "dft"}, "notes": ["A learned potential took the relaxation's first steps, and DFT finished it. No distortion of lower symmetry was looked for, except any that an order of spins or orbitals brings, so the crystal may be unstable against one.", "The hull is built from a list of measured and predicted phases of these elements, in the same method. Most of those were relaxed by a learned potential and then loosely by DFT, which in a few left the potential's cell as it was.", "Our list of phases has no other structure of this formula, so none was compared.", "The gap in r²SCAN+rVV10 is typically 20 to 30% too narrow, by our tests."], "structure": {"cell": {"a": 7.425, "b": 15.434, "c": 6.613}, "sites": [["Cs", "8j", 0.2425, 0.3249, 0], ["K", "4a", 0, 0, 0.25], ["Ga", "4b", 0.5, 0, 0.25], ["P", "8j", 0.1762, 0.5824, 0]], "relaxed_in": "r²SCAN+rVV10", "before_relaxation": {"source": "a calculated one from the Alexandria database", "space_group": "Ibam", "cell": {"a": 7.67, "b": 15.861, "c": 6.716}, "sites": [["Cs", "8j", 0.2232, 0.3266, 0], ["K", "4a", 0, 0, 0.25], ["Ga", "4b", 0.5, 0, 0.25], ["P", "8j", 0.1764, 0.5791, 0]]}}, "values": {"formation_energy_eV_per_atom": -0.58, "energy_above_hull_meV_per_atom": 5, "cohesive_energy_eV_per_atom": 2.68, "band_gap_eV": 1.43, "gap_is_direct": false, "least_direct_gap_eV": 1.46, "density_g_per_cm3": 3.83, "volume_Å3_per_atom": 31.58, "magnetic_order": "none", "dimensions_of_bonding": 3, "is_polar": false, "nearest_neighbours_Å": {"Ga–P": 2.46, "K–P": 3.18, "Cs–P": 3.42}, "neighbours": {"Cs": "4 P (1 at 3.42, 2 at 3.64 and 1 at 3.79 Å), 2 Ga at 3.64 Å and 2 K at 3.70 Å [1 more P at 4.00 Å]", "K": "4 P at 3.18 Å [KP₄, with angles of 82, 117 and 133°]", "Ga": "4 P at 2.46 Å [GaP₄ tetrahedron, angles 96 to 118°]", "P": "2 Ga at 2.46 Å (84° apart), 2 K at 3.18 Å and 4 Cs (1 at 3.42, 2 at 3.64 and 1 at 3.79 Å)"}, "shortest_distances_of_other_pairs_Å": {"K–K": 3.31, "Ga–Ga": 3.31, "K–Ga": 3.71}, "lowest_mixture_of_other_formulas": [{"formula": "Cs3GaP2", "space_group": "P2_1/c", "share_of_atoms": 0.667, "formation_energy_eV_per_atom": -0.599, "structure_is_from": "the Materials Project"}, {"formula": "K3GaP2", "space_group": "P2_1/c", "share_of_atoms": 0.333, "formation_energy_eV_per_atom": -0.555, "structure_is_by_analogy": true}], "energy_above_that_mixture_meV_per_atom": 5}, "notes_on_the_results": {"notes": ["Through its 4 P, Ga shares edges with 2 Ga. That count leaves out Cs and K.", "The formation energy is relative to bcc Cs, bcc K, α-Ga and black P (measured enthalpies usually start from red P or else from white P, which lies higher).", "No moments survive from a start with parallel spins.", "The band gap is indirect, from a point near k = (0, 0.5, 0) to Γ. At their nearest, the two edges' k-points lie 0.20 Å⁻¹ apart. The least direct gap lies at Γ. Here k is in the reciprocal axes of the conventional cell."], "on_the_method": {"known_error": "On compounds with a large volume per atom in our tests, it missed measured formation enthalpies by 0.06 eV per atom and volumes by 1.7% on average. Its competing phases and elements may have used any of our builds. Put on one zero, their energies agreed within 0.13 meV per atom in nine of ten, but about one magnetic run in fifty ended in another state."}}, "run_times": {"relaxation_and_ground_state": ["The learned potential PET-MAD, first guess at the structure, which DFT may not use (12 atoms): 15 s on 4 vCPUs (AMD EPYC).", "r²SCAN+rVV10 single point, 2 runs (12 atoms): 24 s (120 k-points) and 29 s (32 k-points, spin-polarised) on 4 vCPUs (Intel Xeon).", "r²SCAN+rVV10 relaxation (12 atoms, 32 k-points, 6 steps): 12 s on 16 vCPUs (Intel Xeon).", "r²SCAN+rVV10 single point with band energies, 2 runs (12 atoms, 32 k-points): 9 s (bands at 29 k-points) and 18 s (bands at 61 k-points) on 16 vCPUs (Intel Xeon).", "Together these used 15 vCPU-minutes."]}}